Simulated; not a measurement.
{"formula": "Mg4Pd5Zn", "space_group": "P4/mmm", "property": "optical response and colour of a metal", "method": {"name": "r²SCAN", "program": "dft", "known_error": "In our tests on 21 metals, its reflectance near 633 nm missed the measured one by 4 percentage points in the median, but by 19 to 28 in copper, TiN and AuAl₂, and in an earlier test by 38 in VN."}, "notes": ["The spectrum is that of independent particles, without local fields or spin–orbit coupling. The free electrons' damping isn't calculated, but taken as 0.1 eV. The transitions between bands are smeared by 0.1 eV, and their lifetimes, which would smooth peaks and dips, are left out.", "A reflectance is a flat surface's at normal incidence, and the colour is that of its mirror reflection in daylight. They and ε are means over polarisations. The film is free-standing and has that mean ε, and the sunlight is AM1.5G. The sphere is far smaller than the wavelength, and a value for a range is a mean over photon energy. The dip is the lowest clear local minimum from 390 to 750 nm, and its place is only rough.", "The lowest plasmon is taken as the first energy at which ε₁ rises through zero with an ε₂ under 2, or under 5 if that zero is sharp. The strongest peak of energy loss can lie far higher. Over 8 eV ε₁ often grazes zero, so the plasmon can be many eV wide, and another zero could have counted. Its energy hasn't been tested against measurement."], "structure": {"cell": {"a": 3.023, "c": 16.76}, "sites": [["Mg", "2g", 0, 0, 0.1021], ["Mg", "2g", 0, 0, 0.3059], ["Pd", "1c", 0.5, 0.5, 0], ["Pd", "2h", 0.5, 0.5, 0.2044], ["Pd", "2h", 0.5, 0.5, 0.4087], ["Zn", "1b", 0, 0, 0.5]], "relaxed_in": "r²SCAN", "starting_structure": "a calculated one from the Alexandria database"}, "values": {"unscreened_plasma_energy_of_free_electrons_eV": 6.6, "least_unscreened_plasma_energy_over_polarisations_eV": 6.23, "polarisation_of_plasmon_and_onset": "along c", "lowest_plasmon_eV": 13.58, "interband_onset_eV": null, "reflectance_percent": {"450 nm": 51, "550 nm": 61, "633 nm": 68, "650 nm": 69}, "permittivity_at_633_nm": {"ε1": -9.1, "ε2": 10}, "dip_in_reflectance": {"wavelength_nm": 400, "reflectance_percent": 44}, "interband_ε2": {"0.5 eV": 61, "0.75 eV": 29, "1 eV": 18, "1.25 eV": 13, "1.5 eV": 11, "2 eV": 9.4, "3 eV": 7.2, "5 eV": 4.6}, "plasmonic_quality_−ε1/ε2_at_633_nm": 0.91, "colour_CIELAB": {"L*": 83, "a*": 1, "b*": 10, "C*": 10}, "sunlight_absorbed_by_an_opaque_piece_percent": 28, "daylight_through_a_10_nm_film_percent": 40, "width_of_hyperbolic_range_eV": 0.0, "absorption_of_a_small_sphere_in_water_um2_per_um3": {"400 to 700 nm": 29, "700 to 1350 nm": 4.0}, "mean_interband_ε2_from_800_to_2500_nm": 23}, "ground_state": {"method": "r²SCAN", "program": "dft", "energy_above_hull_meV_per_atom": 4, "magnetic_order": "none"}, "notes_on_the_results": {"notes": ["The free electrons' plasma energy is 6.60 eV (6.2 across c and 7.3 along c). The plasmon is given for light polarised along c, where the crystal conducts best. That polarisation's ε₁ first rises through zero at 7.13 eV, but with an ε₂ of 2.3 that is too damped to count as a plasmon. With such a loss a zero counts only if its width is under a fifth of its energy, and this one's width is 6.30 eV. The lowest zero that is sharp, or has little loss, is the plasmon at 13.58 eV.", "For light polarised along c, the ε₂ of the transitions between bands is already over 1 at 0.3 eV, the lowest energy that is looked at, so no onset is given. A clear window, in which it stays under 1 just above the plasmon, is looked for only where the plasmon lies under 5 eV.", "At 633 nm, by axis, ε is −8.1 + 12i across c and −11 + 5.6i along c. Depending on the polarisation, it reflects 62% across c and 78% along c, a contrast of 16 points.", "The absorption of a small sphere of it in water has no strong, clear peak between 0.5 and 5 eV, but rises to 95 μm² per μm³ by 5 eV. The sphere's plasmon needs ε₁ near −3.5 and a small ε₂.", "From 6.93 eV to 7.13 eV, ε₁ is negative for one polarisation and positive for another. But to count as hyperbolic it has to be larger in size than ε₂ in both, and no such range is 0.05 eV wide. Within that stretch it comes nearest at 7.01 eV, where ε is 0.09 + 2.4i across c and −0.09 + 2.3i along c."]}, "run_times": {"this_property": ["r²SCAN single point with independent-particle optics (10 atoms, 392 k-points, 146 bands, k·p interpolation between the k-points): 2.7 min on 4 vCPUs (Intel Xeon)."]}}